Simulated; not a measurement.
{"formula": "Ti6VTe2", "space_group": "P-62m", "property": "magnetic moments under pressure", "method": {"name": "r²SCAN, from cells of slightly less and more volume with the shape and atoms relaxed, at 0 K", "program": "dft", "known_error": "In our tests of r²SCAN on three strongly magnetic metals, the net moment's fall with pressure was within 12% of the measured one in two of them, but three times too small in YFe₂, and in 29 crystals whose d ln m/d ln V was 1 or more, another meta-GGA found no magnetic order in half, and typically differed by a factor of two in the rest."}, "notes": ["The values leave out spin–orbit coupling.", "The remaining notes are on the crystal's structure and ground state.", "r²SCAN can give a metal moments that are too large, or that the real one lacks, and can choose the wrong order."], "caution": "The crystal's structure or ground state is in some doubt; see the notes after the results.", "values": {"log_moment_slope_with_log_volume": 1.95, "hydrostatic_bulk_modulus_GPa": 113}, "structure": {"cell": {"a": 7.273, "c": 3.535}, "sites": [["Ti", "3f", 0.3953, 0, 0], ["Ti", "3g", 0.7548, 0, 0.5], ["V", "1a", 0, 0, 0], ["Te", "2d", "1/3", "2/3", 0.5]], "relaxed_in": "r²SCAN", "starting_structure": "a calculated one from the Alexandria database"}, "ground_state": {"method": "r²SCAN", "program": "dft", "energy_above_hull_meV_per_atom": 67, "magnetic_order": "ferromagnetic", "kind_of_order_is_decided_in_this_method": false}, "notes_on_the_results": {"notes": ["With 2% less and more volume (steps of 0.02 in ln V), and the shape and atoms relaxed, in the same magnetic order, the pressure changes by +2.34 and −2.17 GPa, which is a bulk modulus of 113 GPa. Each 1% of volume changes a by 0.27% and c by 0.47%.", "The integral of the spin density's size, which is 0.36 μB per atom, changes by −4.57% when squeezed and by +3.23% when stretched, so d ln m/d ln V is 1.95. The net moment changes by −0.100 and +0.049 μB per formula unit.", "The remaining notes are on the crystal's structure and ground state.", "The magnetic order is undecided, since the lowest states are too close to rank with confidence."]}, "run_times": {"this_property": ["r²SCAN relaxation in a fixed cell, 7 runs (9 atoms, 686 k-points, spin-polarised): from 41 s (1 step) to 88 s (4 steps) on 16 vCPUs (Intel Xeon), summing to 7.2 min."]}}